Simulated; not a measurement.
{"series": "Capture at the levels of Sn_Si–v_Si in silicon", "what_changes": "the charge", "about": "These values are gathered from the members' own records, and the series may have further members that aren't given here. A pair of members is compared in the methods that have both. The methods disagree on it if two put it in opposite orders, each by more than any stated margin, and it's otherwise too close to tell if one is within that margin. Signs are counted likewise. A percentage is null where the mean size is within the margin. Agreement between methods doesn't show that they're right.", "quantities": [{"quantity": "the level above the valence band, in eV", "methods_and_checks": ["DFT, in supercells of 120 to 224 sites, with the screened hybrid HSE06, r²SCAN with 1/ε∞ of exact exchange (DD-r²SCAN), the middle-range hybrid HISS and plain r²SCAN. Each has its own band edges and its own curves, along the line between the two charges' minima. A small v is a vacancy. HSE06's levels passed their lab check, missing 55 measured ones, mostly in Si, Ge and GaN, by 0.13 eV on average (10% of the gap), while HISS's and r²SCAN's failed it. HSE06's differences within a host missed by 0.14 eV, nearly their own mean size, its only three in oxides were about 0.4 eV too shallow, and no gate oxide or silicon nitride was checked."], "members": [{"member": "(+1/0)", "note": "Its own record has further notes. In Sn_Si–v_Si(+1), Sn has left its site. In Sn_Si–v_Si(0), Sn has left its site.", "HSE06": 0.2, "DD-r²SCAN": 0.19, "r²SCAN": 0.11}, {"member": "(0/-1)", "note": "Its own record has further notes. In Sn_Si–v_Si(0), Sn has left its site. In Sn_Si–v_Si(-1), Sn has left its site.", "HSE06": 0.69, "DD-r²SCAN": 0.69, "r²SCAN": 0.48}, {"member": "(-1/-2)", "note": "Its own record has further notes. In Sn_Si–v_Si(-1), Sn has left its site. In Sn_Si–v_Si(-2), Sn has left its site.", "HSE06": 0.94, "DD-r²SCAN": 0.95, "HISS": 1.14, "r²SCAN": 0.77}], "agreement": {"margin": 0.03, "all methods": {"on_each_member's_sign": {"agree": 3, "disagree": 0}, "on_each_pair's_order": {"agree": 3, "disagree": 0}}, "DD-r²SCAN against HSE06": {"on_each_member's_sign": {"agree": 3, "disagree": 0}, "on_each_pair's_order": {"agree": 3, "disagree": 0}, "mean_difference": 0.0, "mean_absolute_difference_as_percent_of_the_mean_size": 1.1, "mean_absolute_difference_in_changes_between_members_as_percent_of_their_mean_size": 2.7}, "r²SCAN against HSE06": {"on_each_member's_sign": {"agree": 3, "disagree": 0}, "on_each_pair's_order": {"agree": 3, "disagree": 0}, "mean_difference": -0.157, "mean_absolute_difference_as_percent_of_the_mean_size": 25.7, "mean_absolute_difference_in_changes_between_members_as_percent_of_their_mean_size": 16.2}}}, {"quantity": "the mean of the two charges' relaxation energies, in eV", "methods_and_checks": ["DFT, in supercells of 120 to 224 sites, with the screened hybrid HSE06, r²SCAN with 1/ε∞ of exact exchange (DD-r²SCAN), the middle-range hybrid HISS and plain r²SCAN. Each has its own band edges and its own curves, along the line between the two charges' minima. A small v is a vacancy. These missed their lab check: 20 in HSE06, mostly in GaN, were too large by 0.17 eV on average (53% of their mean), as an offset and not a factor, though changes within a host were good to 28%."], "members": [{"member": "(+1/0)", "note": "Its own record has further notes. In Sn_Si–v_Si(+1), Sn has left its site. In Sn_Si–v_Si(0), Sn has left its site.", "HSE06": 0.03, "DD-r²SCAN": 0.03, "r²SCAN": 0.02}, {"member": "(0/-1)", "note": "Its own record has further notes. In Sn_Si–v_Si(0), Sn has left its site. In Sn_Si–v_Si(-1), Sn has left its site. In DD-r²SCAN and r²SCAN Sn_Si–v_Si(-1) changes its electronic state on the way to the conduction band, probably as its remaining hole hops to the carrier's atom.", "HSE06": 0.05, "DD-r²SCAN": 0.05, "r²SCAN": 0.03}, {"member": "(-1/-2)", "note": "Its own record has further notes. In Sn_Si–v_Si(-1), Sn has left its site. In Sn_Si–v_Si(-2), Sn has left its site.", "HSE06": 0.05, "DD-r²SCAN": 0.05, "HISS": 0.06, "r²SCAN": 0.03}], "agreement": {"margin": 0.03, "all methods": {"on_each_member's_sign": {"agree": 0, "disagree": 0, "too_close_to_tell": 3}, "on_each_pair's_order": {"agree": 0, "disagree": 0, "too_close_to_tell": 3}}, "DD-r²SCAN against HSE06": {"on_each_member's_sign": {"disagree": 0}, "on_each_pair's_order": {"agree": 0, "disagree": 0, "too_close_to_tell": 3}, "mean_difference": 0.0, "mean_absolute_difference_as_percent_of_the_mean_size": 0.0, "mean_absolute_difference_in_changes_between_members_as_percent_of_their_mean_size": null}, "r²SCAN against HSE06": {"on_each_member's_sign": {"agree": 0, "disagree": 0, "too_close_to_tell": 3}, "on_each_pair's_order": {"agree": 0, "disagree": 0, "too_close_to_tell": 3}, "mean_difference": -0.0167, "mean_absolute_difference_as_percent_of_the_mean_size": 38.5, "mean_absolute_difference_in_changes_between_members_as_percent_of_their_mean_size": null}}}, {"quantity": "the classical barrier to capturing an electron, in eV, where the level is in the gap and the curves give one under 2.5", "methods_and_checks": ["DFT, in supercells of 120 to 224 sites, with the screened hybrid HSE06, r²SCAN with 1/ε∞ of exact exchange (DD-r²SCAN), the middle-range hybrid HISS and plain r²SCAN. Each has its own band edges and its own curves, along the line between the two charges' minima. A small v is a vacancy. These missed their lab check: half of 16 in HSE06 were 0.12 to 2.3 eV where the measured activation energy is under 0.09, so a high one doesn't show that the real capture is slow."], "members": [{"member": "(+1/0)", "note": "Its own record has further notes. In Sn_Si–v_Si(+1), Sn has left its site. In Sn_Si–v_Si(0), Sn has left its site. HSE06's is over 2.5."}, {"member": "(0/-1)", "note": "Its own record has further notes. In Sn_Si–v_Si(0), Sn has left its site. In Sn_Si–v_Si(-1), Sn has left its site. HSE06's and DD-r²SCAN's rest on an extended curve. In DD-r²SCAN Sn_Si–v_Si(-1) changes its electronic state on the way to the conduction band, probably as its remaining hole hops to the carrier's atom."}, {"member": "(-1/-2)", "note": "Its own record has further notes. In Sn_Si–v_Si(-1), Sn has left its site. In Sn_Si–v_Si(-2), Sn has left its site.", "r²SCAN": 0.01}]}, {"quantity": "the classical barrier to capturing a hole, in eV, where the level is in the gap and the curves give one under 2.5", "methods_and_checks": ["DFT, in supercells of 120 to 224 sites, with the screened hybrid HSE06, r²SCAN with 1/ε∞ of exact exchange (DD-r²SCAN), the middle-range hybrid HISS and plain r²SCAN. Each has its own band edges and its own curves, along the line between the two charges' minima. A small v is a vacancy. These missed their lab check: half of 16 in HSE06 were 0.12 to 2.3 eV where the measured activation energy is under 0.09, so a high one doesn't show that the real capture is slow."], "members": [{"member": "(+1/0)", "note": "Its own record has further notes. In Sn_Si–v_Si(+1), Sn has left its site. In Sn_Si–v_Si(0), Sn has left its site. HSE06's rests on an extended curve."}, {"member": "(0/-1)", "note": "Its own record has further notes. In Sn_Si–v_Si(0), Sn has left its site. In Sn_Si–v_Si(-1), Sn has left its site. HSE06's is over 2.5. r²SCAN's rests on an extended curve."}, {"member": "(-1/-2)", "note": "Its own record has further notes. In Sn_Si–v_Si(-1), Sn has left its site. In Sn_Si–v_Si(-2), Sn has left its site. HSE06's is over 2.5."}]}]}